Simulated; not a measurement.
{"formula": "Sr2Au6Al", "space_group": "Fm-3m", "property": "optical response and colour of a metal", "method": {"name": "r²SCAN", "program": "dft", "known_error": "In our tests on 21 metals, its reflectance near 633 nm missed the measured one by 4 percentage points in the median, but by 19 to 28 in copper, TiN and AuAl₂, and in an earlier test by 38 in VN."}, "notes": ["The spectrum is that of independent particles, without local fields or spin–orbit coupling. The free electrons' damping isn't calculated, but taken as 0.1 eV. The transitions between bands are smeared by 0.1 eV, and their lifetimes, which would smooth peaks and dips, are left out.", "A reflectance is a flat surface's at normal incidence, and the colour is that of its mirror reflection in daylight. They and ε are means over polarisations. The film is free-standing and has that mean ε, and the sunlight is AM1.5G. The sphere is far smaller than the wavelength, and a value for a range is a mean over photon energy. The dip is the lowest clear local minimum from 390 to 750 nm, and its place is only rough.", "r²SCAN puts the filled d bands of Au too high, so any transitions from them begin too low, in a true metal by some tenths of an eV.", "The lowest plasmon is taken as the first energy at which ε₁ rises through zero with an ε₂ under 2, or under 5 if that zero is sharp. The strongest peak of energy loss can lie far higher. Over 8 eV ε₁ often grazes zero, so the plasmon can be many eV wide, and another zero could have counted. Its energy hasn't been tested against measurement."], "structure": {"cell": {"a": 9.286}, "sites": [["Sr", "8c", 0.25, 0.25, 0.25], ["Au", "24e", 0.2759, 0, 0], ["Al", "4a", 0, 0, 0]], "relaxed_in": "r²SCAN", "starting_structure": "a calculated one from the Alexandria database"}, "values": {"unscreened_plasma_energy_of_free_electrons_eV": 5.75, "lowest_plasmon_eV": 10.83, "interband_onset_eV": null, "reflectance_percent": {"450 nm": 72, "550 nm": 67, "633 nm": 66, "650 nm": 66}, "permittivity_at_633_nm": {"ε1": -11, "ε2": 20}, "dip_in_reflectance": {"wavelength_nm": 690, "reflectance_percent": 64}, "interband_ε2": {"0.5 eV": 16, "0.75 eV": 27, "1 eV": 30, "1.25 eV": 34, "1.5 eV": 29, "2 eV": 19, "3 eV": 4.6, "5 eV": 4.3}, "plasmonic_quality_−ε1/ε2_at_633_nm": 0.56, "colour_CIELAB": {"L*": 86, "a*": 0, "b*": -4, "C*": 4}, "sunlight_absorbed_by_an_opaque_piece_percent": 31, "daylight_through_a_10_nm_film_percent": 24, "absorption_of_a_small_sphere_in_water_um2_per_um3": {"400 to 700 nm": 20, "700 to 1350 nm": 4.5}, "mean_interband_ε2_from_800_to_2500_nm": 28}, "ground_state": {"method": "r²SCAN", "program": "dft", "energy_above_hull_meV_per_atom": 20, "magnetic_order": "none"}, "notes_on_the_results": {"notes": ["The mean ε₁ first rises through zero at 5.68 eV, but with an ε₂ of 3.5 that is too damped to count as a plasmon. With such a loss a zero counts only if its width is under a fifth of its energy, and this one's width is 4.03 eV. The lowest zero that is sharp, or has little loss, is the plasmon at 10.83 eV.", "Up to 8 eV, the mean ε₂ of the transitions between bands has local peaks of 34 at 1.2 eV and 4.6 at 4.3 eV. It is already over 1 at 0.3 eV, the lowest energy that is looked at, so no onset is given. A clear window, in which it stays under 1 just above the plasmon, is looked for only where the plasmon lies under 5 eV.", "Between 0.5 and 5 eV, a small sphere of it in water absorbs with its most prominent peak at 3.38 eV, where its cross-section for each volume is 101 μm² per μm³ and ε is −3.4 + 3.6i. The sphere's plasmon needs ε₁ near −3.5 and a small ε₂."]}, "run_times": {"this_property": ["r²SCAN single point with independent-particle optics (9 atoms, 7×7×7 k-mesh, 137 bands, k·p interpolation between the k-points): 58 s on 4 vCPUs (AMD EPYC)."]}}